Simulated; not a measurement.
{"formula": "Sc2Pd4ZnSn", "space_group": "R-3m", "property": "relaxed structure and formation energy", "method": {"name": "r²SCAN", "program": "dft", "known_error": "On alloys and other crystals with few anions or none in our tests, it missed measured formation enthalpies by 0.05 eV per atom and volumes by 1.5% on average. Its competing phases and elements may have used any of our builds. Put on one zero, their energies agreed within 0.13 meV per atom in nine of ten, but about one magnetic run in fifty ended in another state."}, "notes": ["A learned potential took the relaxation's first steps, and DFT finished it. No distortion of lower symmetry was looked for, except any that an order of spins or orbitals brings, so the crystal may be unstable against one.", "The values with spin–orbit coupling rest on a further run, with no atom moved. All the others leave it out.", "The hull is built from a list of measured and predicted phases of these elements, in the same method. Most of those were relaxed by a learned potential and then loosely by DFT, which in a few left the potential's cell as it was.", "In our tests the cohesive energies of 22 transition metals missed by 0.4 eV per atom on average, and a compound carries its elements' errors in proportion.", "The states at the Fermi level are averaged over about 0.1 eV.", "A label such as Pd1 counts that element's sites, in the structure's order.", "Our list of phases has no other structure of this formula, so none was compared.", "r²SCAN puts grey tin, the reference for Sn, about 0.1 eV per atom too far below white tin, the metal (against the real difference in Mehl et al., arXiv:2010.07168). So a metal's formation energy can be about 0.1 eV too high for each Sn atom, as our fit to measured intermetallics also finds, with a wide scatter. That changes its energy above the hull only where elemental Sn is a competing phase."], "values": {"formation_energy_eV_per_atom": -0.845, "energy_above_hull_meV_per_atom": 6, "cohesive_energy_eV_per_atom": 4.49, "band_gap_eV": 0.0, "states_at_fermi_level_per_eV_per_atom": 0.34, "unenhanced_sommerfeld_coefficient_mJ_per_K2_per_mol_of_atoms": 0.8, "density_g_per_cm3": 8.73, "volume_Å3_per_atom": 16.63, "magnetic_order": "none", "formation_energy_with_spin_orbit_eV_per_atom": -0.841, "band_gap_with_spin_orbit_eV": 0.0, "states_at_fermi_level_with_spin_orbit_per_eV_per_atom": 0.34, "dimensions_of_bonding": 3, "is_polar": false, "nearest_neighbours_Å": {"Sc–Pd": 2.69, "Pd–Zn": 2.71, "Pd–Sn": 2.81}, "neighbours": {"Sc": "8 Pd at 2.69 to 2.94 Å, 3 Zn at 3.19 Å and 3 Sn at 3.24 Å", "Pd1": "1 Zn at 2.71 Å, 4 Sc (3 at 2.76 and 1 at 2.94 Å), 3 Sn at 2.81 Å and 3 Pd at 3.20 Å", "Pd2": "4 Sc (1 at 2.69 and 3 at 2.79 Å), 3 Zn at 2.76 Å, 1 Sn at 2.87 Å and 6 Pd (3 at 3.14 and 3 at 3.20 Å)", "Zn": "8 Pd (2 at 2.71 and 6 at 2.76 Å) and 6 Sc at 3.19 Å", "Sn": "8 Pd (6 at 2.81 and 2 at 2.87 Å) and 6 Sc at 3.24 Å"}, "lowest_mixture_of_other_formulas": [{"formula": "Sc2Pd5Zn", "space_group": "Pbam", "share_of_atoms": 0.5, "formation_energy_eV_per_atom": -0.894, "structure_is_by_analogy": true}, {"formula": "ScPdSn", "space_group": "P-62c", "share_of_atoms": 0.375, "formation_energy_eV_per_atom": -0.879, "structure_is_from": "the Materials Project"}, {"formula": "PdZn", "space_group": "P4/mmm", "share_of_atoms": 0.125, "formation_energy_eV_per_atom": -0.596, "structure_is_from": "the Materials Project"}], "energy_above_that_mixture_meV_per_atom": 6}, "structure": {"cell": {"a": 4.535, "c": 22.411}, "sites": [["Sc", "6c", 0, 0, 0.2519], ["Pd", "6c", 0, 0, 0.1207], ["Pd", "6c", 0, 0, 0.3718], ["Zn", "3a", 0, 0, 0], ["Sn", "3b", 0, 0, 0.5]], "relaxed_in": "r²SCAN", "before_relaxation": {"source": "a calculated one from the Alexandria database", "space_group": "R-3m", "cell": {"a": 4.571, "c": 22.555}, "sites": [["Sc", "6c", 0, 0, 0.2523], ["Pd", "6c", 0, 0, 0.1215], ["Pd", "6c", 0, 0, 0.3725], ["Zn", "3a", 0, 0, 0], ["Sn", "3b", 0, 0, 0.5]]}}, "notes_on_the_results": {"notes": ["The formation energy is relative to hcp Sc (ferromagnetic in r²SCAN, unlike the real metal; the moments lower that metal by about 40 meV per Sc atom), fcc Pd (ferromagnetic in r²SCAN, unlike the real metal; the moments lower that metal by about 10 meV per Pd atom), hcp Zn and grey Sn.", "No lower state came from starting with parallel or opposed spins."]}, "run_times": {"relaxation_and_ground_state": ["The learned potential PET-MAD, first guess at the structure, which DFT may not use (8 atoms): 10 s on 4 vCPUs (Intel Xeon).", "r²SCAN single point, 9 runs: from 8 s (8 atoms, 64 k-points, spin-polarised) to 27 s (16 atoms, 128 k-points, spin-polarised, light settings) on 4 vCPUs (AMD EPYC), summing to 2.2 min.", "r²SCAN single point, 2 runs (16 atoms, 128 k-points, spin-polarised, light settings): 14 to 16 s each on 16 vCPUs (AMD EPYC).", "r²SCAN relaxation (8 atoms, 256 k-points, 5 steps): 16 s on 4 vCPUs (AMD EPYC).", "r²SCAN single point with band energies (8 atoms, 392 k-points, bands at 180 k-points): 10 s on 16 vCPUs (AMD EPYC).", "r²SCAN single point with density of states (8 atoms, 196 k-points, 1,568-point k-mesh for the density of states): 17 s on 4 vCPUs (AMD EPYC).", "r²SCAN+SOC single point with density of states (8 atoms, 196 k-points, 1,568-point k-mesh for the density of states): 27 s on 16 vCPUs (AMD EPYC).", "Together these used 29 vCPU-minutes."]}}